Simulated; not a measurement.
{"formula": "Ga7AlO12", "space_group": "P-1", "property": "point defect", "of": {"defect": "Si on Al's site"}, "method": {"name": "r²SCAN supercell at one k-point, searched from several starting structures in PBEsol, corrected for its size, and set against HSE06's band edges", "program": "VASP 6.6.1, with our DFT code for the band edges and the permittivity, and pydefect 0.10.1 for the correction", "known_error": "Twenty donors' levels were 0.15 eV from measured ones on average, but the seven deeper than 0.1 eV were 0.4 off and the worst 1.4; formation energies were 0.5 eV off for Schottky and Frenkel pairs, nearly all in halides, and a like calculation of neutral oxygen vacancies was 0.8 eV off."}, "notes": ["Charges from +1 to −1 were calculated, in a supercell of 120 atoms whose images lie 9.7 Å apart. There, at one mean-value k-point, away from Γ, VASP relaxed eight defect structures with PBEsol, and then, with r²SCAN, the best at each charge that the defect held. A relaxation stops, often at its first step in the second functional, once it is predicted to gain under 4 meV more in the first or 8 meV in the second, and that gain is counted. One that runs out of steps may have up to 50 meV left. The size correction (after Kumagai and Oba) uses a static permittivity of 9.6 to 12.1 by axis.", "The remaining notes are on the crystal's structure and ground state.", "The gap in r²SCAN is typically 20 to 30% too narrow, by our tests."], "caution": "Some of these results are doubtful; see the notes after them.", "structure": {"cell": {"a": 7.48, "b": 7.593, "c": 8.363, "alpha": 72.73, "beta": 75.3, "gamma": 67.4}, "sites": [["Ga", "2i", 0.0273, 0.291, 0.2881], ["Ga", "2i", 0.0935, 0.0899, 0.7048], ["Ga", "2i", 0.1635, 0.6586, 0.0444], ["Ga", "2i", 0.2259, 0.4576, 0.4614], ["Ga", "2i", 0.2768, 0.0415, 0.0368], ["Ga", "2i", 0.3427, 0.8434, 0.4545], ["Ga", "2i", 0.4102, 0.4113, 0.7969], ["Al", "2i", 0.4709, 0.21, 0.2102], ["O", "2i", 0.0376, 0.3103, 0.5267], ["O", "2i", 0.0516, 0.276, 0.0557], ["O", "2i", 0.1235, 0.8831, 0.618], ["O", "2i", 0.1249, 0.8677, 0.1315], ["O", "2i", 0.197, 0.4721, 0.6954], ["O", "2i", 0.2207, 0.4358, 0.2195], ["O", "2i", 0.2924, 0.0622, 0.2753], ["O", "2i", 0.3099, 0.0189, 0.8047], ["O", "2i", 0.3752, 0.6338, 0.3697], ["O", "2i", 0.3802, 0.6229, 0.878], ["O", "2i", 0.4496, 0.2231, 0.4359], ["O", "2i", 0.4619, 0.1936, 0.9779]], "relaxed_in": "r²SCAN", "starting_structure": "an ordered model of a disordered alloy, made by putting other elements into a structure from the Materials Project or the Crystallography Open Database and relaxing it with the learned potential PET-OMat"}, "values": {"host_band_gap_eV": 4.38, "stable_charges": [1, 0], "transition_levels": [{"charges": "+1/0", "above_valence_band_eV": 4.34, "below_conduction_band_eV": 0.03, "kind": "shallow donor"}], "formation_energy_with_fermi_level_at_valence_band_top_eV": {"+1": -2.3, "0": 2.04}, "formation_energy_with_fermi_level_in_mid_gap_eV": -0.11, "growth_for_these_energies": {"favours_the_defect": "most", "chemical_potentials_from_elements_at_0_K_eV": {"Si": -2.4, "Al": -3.23}, "in_equilibrium_with": ["solid Ga₂O₃ from the Materials Project", "solid GaO from our own calculations", "solid Al₂SiO₅ from the Materials Project"]}}, "ground_state": {"method": "r²SCAN", "program": "our DFT code", "energy_above_hull_meV_per_atom": 2, "magnetic_order": "none"}, "notes_on_the_results": {"notes": ["Aligned by the mean electrostatic potential, HSE06's valence-band top lies 0.85 eV below r²SCAN's, and its conduction-band bottom 0.31 eV above r²SCAN's, whose gap is 3.21 eV with the supercell's settings. Unless it is said below, a deep level stays put while those edges move, so its depth changes by that edge's shift.", "The level (+1/0) is shallow: no deeper state of its electron was found by a search that began in PBEsol, and a hydrogen-like model with a calculated band mass of 0.28 free-electron masses binds it by roughly 0.035 eV.", "At a charge of +1, it has 6 O at 1.78 to 1.89 Å, where Al had 6 O at 1.87 to 2.00 Å.", "These energies put the crystal 2 meV per atom above its competing phases of other formulas, which is within the functional's error, so it is taken as level with them, which narrows the chemical potentials' range or fixes them.", "At a charge of −1 the extra electrons spread widely from each of the search's usual starting structures that settled in PBEsol, whose conduction band lies too low. So four distorted starting structures were relaxed again at a k-point where that band lies 1.10 eV higher. None gave a settled structure with those electrons localised in the gap. A DX centre isn't ruled out.", "O₂ is taken as no richer than at 1000 K and 1 bar, and all else is at 0 K. With the Fermi level less than 2.30 eV above the valence-band top its energy is below zero, so it would form until it had pushed the Fermi level back.", "Only the nearest neighbours are listed, so longer bonds may be left out. HSE06 often makes so wide a gap too narrow, by a few tenths of an eV or, in the widest, by over 2 eV, so levels may lie further from one edge or both than is given, and one just inside the true gap may be missed. The edges' error also passes into the formation energies of charged states, and of those with a shallow or localised carrier."]}, "run_times": {"this_property": ["Our DFT code, r²SCAN single point (40 atoms, 3×3×3 k-mesh): 16 s on 4 vCPUs (AMD EPYC 9R45).", "Our DFT code, HSE06 single point with band energies (40 atoms, 18 k-points, bands at 1 k-point): 4.1 min on 16 vCPUs (AMD EPYC).", "Our DFT code, r²SCAN single point with band energies (40 atoms, 48 k-points, bands at 4 k-points): 19 s on 16 vCPUs (AMD EPYC).", "Our DFT code, r²SCAN DFPT Γ-point phonons, permittivity and Born charges with their ground state (40 atoms, 3×3×3 k-mesh, further k-points of its own for the field's response): 4.3 min on 16 vCPUs (AMD EPYC).", "pydefect, finite-size charge corrections, 7 runs: 2 s each on 4 vCPUs (AMD EPYC), summing to 14 s.", "Its runs, timed or not, include those on the perfect crystal, and any on an element, but not those behind its hull of competing phases."]}}